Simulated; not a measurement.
{"formula": "K5PaO5", "space_group": "C2/m", "property": "effective masses", "method": {"name": "r²SCAN without spin–orbit coupling or phonons, as the bare bands' conductivity masses, averaged over each edge's carriers at 300 K", "program": "The DFT code and BoltzTraP2 26.3.1"}, "notes": ["A carrier's mass is the harmonic mean over directions.", "The distance to the next band is the least at one k-point, among the states within 0.1 eV of the edge.", "In reality an actinide's 5f bands are much changed by spin–orbit coupling and by correlation, which are left out, so the figures for any edge that is made of them are only a rough guide.", "Coordinates of k are in the reciprocal axes of the conventional cell.", "The remaining notes are on the crystal's structure and ground state.", "Few compounds of Pa have been made, so a missing competing phase is likelier than usual.", "Where empty 5f levels set the gap, that in r²SCAN can be far narrower than a hybrid functional's, and we haven't tested it against measurement.", "With spin–orbit coupling a gap in r²SCAN is usually too narrow, so it needn't be nearer the real one than the gap without."], "caution": "Some of these results are doubtful; see the notes after them.", "values": {"electron_mass_mₑ": 0.87, "electron_masses_by_direction_mₑ": {"along b": 0.7, "at 8° from c": 0.88, "at 8° from the normal to the bc plane": 1.1}, "electron_density_of_states_mass_mₑ": 0.85, "effective_density_of_conduction_states_at_300_K_per_cm3": 2e+19, "conduction_bottom_at": "Γ", "distance_to_the_next_conduction_band_eV": 1.19, "hole_mass_mₑ": 5.1, "hole_masses_by_direction_mₑ": {"at 26° from [101]": 2.9, "along b": 6.9, "at 5° from [10−1]": 9.7}, "hole_density_of_states_mass_mₑ": 6.5, "effective_density_of_valence_states_at_300_K_per_cm3": 4.2e+20, "valence_top_at": "zone-boundary point k = (1, 0, 0)", "distance_to_the_next_valence_band_eV": 0.01}, "structure": {"cell": {"a": 12.386, "b": 4.984, "c": 7.322, "beta": 109.4}, "sites": [["K", "2a", 0, 0, 0], ["K", "4i", 0.3022, 0, 0.1842], ["K", "4i", 0.3232, 0, 0.6537], ["Pa", "2c", 0, 0, 0.5], ["O", "2d", 0, 0.5, 0.5], ["O", "4i", 0.1265, 0, 0.361], ["O", "4i", 0.133, 0, 0.7802]], "relaxed_in": "r²SCAN", "starting_structure": "a calculated one from the Alexandria database"}, "ground_state": {"method": "r²SCAN", "program": "dft", "energy_above_hull_meV_per_atom": 0, "magnetic_order": "none"}, "notes_on_the_results": {"on_the_method": {"known_error": "We have no test on bands as narrow as its holes', whose masses depend strongly on the functional, and whose real carriers often hop as small polarons."}}, "run_times": {"this_property": ["r²SCAN single point with band energies (11 atoms, 48 k-points, bands at 72 k-points): 21 s on 4 vCPUs (Intel Xeon).", "r²SCAN single point with band energies, 4 runs (11 atoms, 48 k-points): from 6 s (bands at 291 k-points) to 15 s (bands at 320 k-points) on 16 vCPUs, summing to 38 s.", "BoltzTraP2, band interpolation and Boltzmann transport (11 atoms, 6 bands, 583 irreducible k-points): 10 s on 4 vCPUs (AMD EPYC).", "Together these used 12 vCPU-minutes."]}}